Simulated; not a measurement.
{"formula": "Co2NiInC", "space_group": "P4/mmm", "property": "relaxed structure and formation energy", "method": {"name": "r²SCAN", "program": "dft", "known_error": "On magnetic metals in our tests, it missed measured formation enthalpies by 0.08 eV per atom and volumes by 2% on average. Its competing phases and elements may have used any of our builds. Put on one zero, their energies agreed within 0.13 meV per atom in nine of ten, but about one magnetic run in fifty ended in another state."}, "notes": ["A learned potential took the relaxation's first steps, and DFT finished it. No distortion of lower symmetry was looked for, except any that an order of spins or orbitals brings, so the crystal may be unstable against one.", "The hull is built from a list of measured and predicted phases of these elements, in the same method. Most of those were relaxed by a learned potential and then loosely by DFT, which in a few left the potential's cell as it was.", "In our tests the cohesive energies of 22 transition metals missed by 0.4 eV per atom on average, and a compound carries its elements' errors in proportion.", "The states at the Fermi level are averaged over about 0.1 eV.", "Our list of phases has no other structure of this formula, so none was compared.", "r²SCAN puts the magnetic metals Cr, Fe and Co too low in energy beside many of their compounds, so one that has been made can seem unstable, most of all where that element is among its competing phases. In our tests, the formation energies of CoSb, Co₂P, Zr₂Co, HfCo₂, FeGe, FeSi and Cr₃Si lay about 0.1 to 0.2 eV per atom above measured ones, but those of Pt's alloys with Cr or Fe (CrPt₃, FePt, FePt₃ and Fe₃Pt) lay about as far below.", "r²SCAN can give a metal moments that are too large, or that the real one lacks, and can choose the wrong order."], "values": {"formation_energy_eV_per_atom": 0.058, "energy_above_hull_meV_per_atom": 147, "cohesive_energy_eV_per_atom": 4.77, "band_gap_eV": 0.0, "states_at_fermi_level_per_eV_per_atom": 0.55, "unenhanced_sommerfeld_coefficient_mJ_per_K2_per_mol_of_atoms": 1.3, "density_g_per_cm3": 8.95, "volume_Å3_per_atom": 11.26, "magnetic_order": "antiferromagnetic", "kind_of_order_is_decided_in_this_method": true, "net_moment_μB_per_formula_unit": 0.0, "dimensions_of_bonding": 3, "is_polar": false, "nearest_neighbours_Å": {"Co–C": 1.91, "Ni–C": 1.92, "Ni–In": 2.7}, "neighbours": {"Co": "2 C at 1.91 Å (180° apart), 4 Co at 2.70 Å, 4 Ni at 2.71 Å and 4 In at 2.71 Å", "Ni": "2 C at 1.92 Å (180° apart), 4 In at 2.70 Å and 8 Co at 2.71 Å", "In": "4 Ni at 2.70 Å and 8 Co at 2.71 Å [cuboctahedron]", "C": "4 Co at 1.91 Å and 2 Ni at 1.92 Å [CCo₄Ni₂ octahedron]"}, "shortest_distances_of_other_pairs_Å": {"Ni–Ni": 3.82, "In–In": 3.82}, "lowest_mixture_of_other_formulas": [{"formula": "NiIn", "space_group": "P6/mmm", "share_of_atoms": 0.4, "formation_energy_eV_per_atom": -0.222, "structure_is_from": "the Materials Project"}, {"formula": "Co", "share_of_atoms": 0.4}, {"formula": "C", "share_of_atoms": 0.2}], "energy_above_that_mixture_meV_per_atom": 147}, "structure": {"cell": {"a": 3.825, "c": 3.849}, "sites": [["Co", "2e", 0, 0.5, 0.5], ["Ni", "1a", 0, 0, 0], ["In", "1c", 0.5, 0.5, 0], ["C", "1b", 0, 0, 0.5]], "relaxed_in": "r²SCAN", "before_relaxation": {"source": "a calculated one from the Alexandria database", "space_group": "P4/mmm", "cell": {"a": 3.806, "c": 3.93}, "sites": [["Co", "2e", 0, 0.5, 0.5], ["Ni", "1a", 0, 0, 0], ["In", "1c", 0.5, 0.5, 0], ["C", "1b", 0, 0, 0.5]]}}, "notes_on_the_results": {"notes": ["The formation energy is relative to ferromagnetic fcc Co (lower in r²SCAN than its usual form), ferromagnetic fcc Ni, tetragonal In and graphite."]}, "run_times": {"relaxation_and_ground_state": ["The learned potential PET-OMat, first guess at the structure, which DFT may not use (5 atoms): 8 s on 4 vCPUs (AMD EPYC).", "r²SCAN single point, 13 runs: from 6 s (5 atoms, 700 k-points, light settings) to 30 s (10 atoms, 384 k-points, spin-polarised, light settings) on 4 vCPUs (AMD EPYC), summing to 3.3 min.", "r²SCAN single point (20 atoms, 192 k-points, spin-polarised, light settings): 13 s on 16 vCPUs (AMD EPYC).", "r²SCAN relaxation, 2 runs (5 atoms, 640 k-points): 12 s (6 steps) and 19 s (spin-polarised, 5 steps) on 4 vCPUs (AMD EPYC).", "r²SCAN relaxation, 2 runs (spin-polarised, 5 steps): 14 s (5 atoms, 1,458 k-points) and 47 s (20 atoms, 192 k-points) on 16 vCPUs (AMD EPYC).", "r²SCAN single point (20 atoms, 192 k-points, spin-polarised, light settings): 45 s on 16 vCPUs (AMD EPYC).", "r²SCAN relaxation (20 atoms, 192 k-points, spin-polarised, 6 steps): 2.6 min on 16 vCPUs (AMD EPYC).", "r²SCAN single point with band energies (5 atoms, 1,458 k-points, bands at 559 k-points, spin-polarised): 14 s on 16 vCPUs (AMD EPYC).", "Together these used 93 vCPU-minutes."]}}